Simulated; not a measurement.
{"formula": "In2CrF4", "space_group": "P2/m", "property": "magnetic ordering temperature, exchange couplings and magnons", "method": {"name": "r²SCAN linear response, with a classical Monte Carlo", "program": "The DFT code and UppASD 6.0.2"}, "notes": ["These values belong to the calculated collinear order, which may well not be the real one, and another order would have others.", "The spins are turned slightly, with all the electrons free to relax, and the energy is mapped on E = −Σ J e·e over pairs of unit vectors, so a positive J favours parallel spins.", "The response leaves out the U with which the crystal was relaxed.", "The model leaves out anisotropy, which can hold a collinear order against a small gain.", "The Curie–Weiss temperature is much rougher than an ordering temperature, and can have the wrong sign where couplings compete.", "A coupling's neighbours are the number of such pairs that an atom of its first site has, on average.", "The remaining notes are on the crystal's structure and ground state.", "r²SCAN+U+rVV10 can choose the wrong magnetic order, or give one to a crystal that really has none."], "caution": "Some of these results are doubtful; see the notes after them.", "values": {"neel_temperature_K": null, "mean_field_temperature_K": null, "curie_weiss_temperature_K": 3.2, "model_keeps_the_order": false, "magnon_bandwidth_meV": null, "mean_spins_with_what_they_induce_μB": {"Cr": 3.89}, "chief_couplings": [{"pair": "Cr–Cr", "distance_Å": 3.13, "neighbours": 2, "spins": "opposed", "J_meV": -1.22}, {"pair": "Cr–Cr", "distance_Å": 4.93, "neighbours": 2, "spins": "parallel", "J_meV": 0.66}, {"pair": "Cr–Cr", "distance_Å": 6.25, "neighbours": 2, "spins": "parallel", "J_meV": -0.67}, {"pair": "Cr–Cr", "distance_Å": 7.9, "neighbours": 2, "spins": "parallel", "J_meV": -0.37}, {"pair": "Cr–Cr", "distance_Å": 8.49, "neighbours": 4, "spins": "opposed", "J_meV": 0.31}, {"pair": "Cr–Cr", "distance_Å": 10.07, "neighbours": 4, "spins": "parallel", "J_meV": 0.52}]}, "structure": {"cell": {"a": 4.926, "b": 3.127, "c": 7.743, "beta": 106.65}, "sites": [["In", "2m", 0.3109, 0, 0.6232], ["Cr", "1b", 0, 0.5, 0], ["F", "2m", 0.0762, 0, 0.8524], ["F", "2n", 0.443, 0.5, 0.1811]], "relaxed_in": "r²SCAN+U+rVV10 (U = 1 eV on Cr)", "starting_structure": "a calculated one from the Alexandria database"}, "ground_state": {"method": "r²SCAN+U+rVV10", "program": "dft", "energy_above_hull_meV_per_atom": 155, "magnetic_order": "antiferromagnetic", "kind_of_order_is_decided_in_this_method": false}, "notes_on_the_results": {"notes": ["An oxide or a halide without a gap is often a false metal, whose couplings can be far from the real crystal's.", "In this calculation it is a metal.", "All of one atom's couplings add up to: Cr +1.92 meV. In such a sum each counts as positive where it favours this order. The model fades them out between 12 and 24 Å, and each sum is of the faded ones, though the chief couplings are given whole. Couplings that aren't listed change these sums markedly. In the model, parallel spins lie 0.55 meV per spin above this order, with the structure held.", "Cooled in UppASD, the model ends in a spiral or canted state, 2.0 meV per spin below this order. That gain is 67.3% of the cooled state's energy. In that state the Cr–Cr pairs at 3.13 Å that are opposed in this order have a mean cosine of 0.00, and the Cr–Cr pairs at 6.25 Å that are parallel in this order have a mean cosine of −1.00.", "In a classical Monte Carlo (UppASD) the cooled state orders at 14 K, against 23 K in mean field. Since that state isn't the collinear order that was calculated, neither of its temperatures is given as a value. Couplings from small turns may not hold so far from the calculated order, so they suggest only that turning some spins would lower it. In one direction the order has next to no stiffness, so the Monte Carlo's figure depends much on the shape of the sample that was simulated, and isn't given as a value.", "The response is on a k-mesh of 384 points, with a smearing of 0.1 eV.", "A metal's distant couplings converge slowly. In our test on 142 metals of up to 16 atoms, by the force theorem, a k-mesh 1.5 times as fine, with the couplings faded out by 36 Å, changed the mean-field temperature by a median 1%. It changed those stiffnesses and magnon speeds that we would give as values by a median 3%, and one in ten by over 14%, and it reversed the order's stability against small turns in 9 of the metals.", "The remaining notes are on the crystal's structure and ground state.", "The crystal's strongest bonds, judged by their lengths, formed layers before its relaxation, and now form a three-dimensional network.", "The magnetic order is undecided, since the lowest states are too close to rank with confidence.", "The crystal comes out as a metal with its U, which suits insulators: a U favours moments, and an order of charges or orbitals that would open a gap can be missed."]}, "run_times": {"this_property": ["r²SCAN single point (14 atoms, 72 k-points, spin-polarised, light settings): 28 s on 4 vCPUs (AMD EPYC).", "r²SCAN single point with exchange couplings (14 atoms, 384 k-points, spin-polarised): 9.2 min on 16 vCPUs (Intel Xeon).", "UppASD, classical Heisenberg Monte Carlo temperature scan with the model's ground state (2 spins and 504 couplings per cell, supercells of some thousands of spins): 9.9 min on 2 vCPUs (Intel Xeon).", "Together these used 2.8 vCPU-hours."]}}